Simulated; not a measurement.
{"formula": "SrLaRh4", "space_group": "F-43m", "property": "orbital make-up of the electronic states", "method": {"name": "r²SCAN, with Löwdin's projections of the states", "program": "our DFT code", "known_error": "In our tests on 61 crystals, our DFT code and VASP agreed within 0.05 eV on a centre and 1 point on a share nine times in ten, but another choice of orbitals often changes a share by 10 to 60% of itself, and typically moves a centre by 0.1 eV, or by 0.3 for an early metal's d and 0.7 for a metal's p."}, "notes": ["Our DFT code projects the states on free atoms' orbitals, made orthogonal by Löwdin's method, and our own script averages over energy, so counts and shares are approximate.", "A shell's centre is the mean energy of the middle 80% of its filled states, over all its element's atoms, and its marks are the means around their 10% and 90% points. Its count includes its share of the bonds, so a formally empty shell has one too.", "Energies are from the Fermi level, and states are counted down to −12 eV, or −17 for La 5d. A shell may have gaps between its marks, so its centre is a mean and needn't be a level. Weight in a distant band can pull a mark far out, and the centre too.", "Densities of states are of both spins, and are converged to about 5%, except beside narrow peaks and in dips. Those at the Fermi level are averaged over about 0.1 eV, so beside a steep edge they take in its tail.", "The rest of the states lies in shells that aren't named, such as most elements' outer s, or in no orbital, as between the atoms. Most metals' empty p shells aren't projected on, so their neighbours' counts and shares take in part of that weight.", "The empty d shell of Sr is projected on for the shares, and not for the counts.", "The d shells of Sr and La are wide enough to take in part of the neighbours' states, so their weight in the filled states and at the Fermi level can be too high.", "The f shell of La is empty in the free atom, so its count is mixed in from other states, and its weight in the filled states and at the Fermi level depends much on the projection."], "structure": {"cell": {"a": 7.673}, "sites": [["Sr", "4a", 0, 0, 0], ["La", "4c", 0.25, 0.25, 0.25], ["Rh", "16e", 0.625, 0.625, 0.625]], "relaxed_in": "r²SCAN", "starting_structure": "a calculated one from the Alexandria database"}, "values": {"filled_shells": {"La 5d": {"electrons_per_atom": 2.3, "centre_eV": -2.3, "lower_mark_eV": -3.8, "upper_mark_eV": -0.8}, "La 4f": {"electrons_per_atom": 0.2, "centre_eV": -1.54, "lower_mark_eV": -3.3, "upper_mark_eV": -0.4}, "Rh 4d": {"electrons_per_atom": 8.4, "centre_eV": -2.06, "lower_mark_eV": -3.7, "upper_mark_eV": -0.5}}, "states_at_the_fermi_level_per_eV_per_atom": 0.73, "mean_states_per_eV_per_atom_in_ranges_from_the_fermi_level": {"−1.5 to 0 eV": 1.56, "−0.3 to 0 eV": 1.29, "0 to 0.3 eV": 0.53, "0 to 1.5 eV": 0.54}, "shares_at_the_fermi_level_percent": {"Rh 4d": 83, "La 5d": 6, "Sr 4d": 3, "La 4f": 1, "the rest": 7}, "states_at_the_fermi_level_per_eV_per_atom_of_its_element": {"Sr 4d": 0.15, "La 5d": 0.25, "La 4f": 0.045, "Rh 4d": 0.91}}, "ground_state": {"method": "r²SCAN", "program": "our DFT code", "energy_above_hull_meV_per_atom": 0, "magnetic_order": "none"}, "notes_on_the_results": {"notes": ["Within 1.5 eV of the Fermi level the density of states, per eV and atom and averaged over about 0.1 eV, is highest (3.13) at −0.70 eV. It stays above half of that from −0.97 to −0.53 eV. Within 1.5 eV of the Fermi level it is lowest (0.30) at the upper end of that range."]}, "run_times": {"this_property": ["Our DFT code, r²SCAN single point with density of states, 2 runs (6 atoms, 8×8×8 k-mesh, 15×15×15 k-mesh for the density of states): 35 to 37 s each on 4 vCPUs (AMD EPYC).", "Of these, the runs added for the analysis of the shells (methods run: r²SCAN) used 2.5 vCPU-minutes.", "Of these, the runs added for the analysis of the Fermi level (methods run: r²SCAN) used 2.3 vCPU-minutes.", "A calculation may also rest on runs that weren't added for it."]}}